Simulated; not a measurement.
{"formula": "Y5Pd4Al", "space_group": "P4/mmm", "property": "plasma frequency and Fermi velocity", "method": {"name": "r²SCAN", "program": "The DFT code and BoltzTraP2 26.3.1", "known_error": "In our tests on 28 metals, its plasma frequencies missed the measured ones by 13% in the median and were mostly too high, most of all in the magnets Fe and FeSn, at 1.7 and 2.6 times the measured."}, "notes": ["BoltzTraP2 interpolated the bands from 264 irreducible k-points. The sums over the Fermi surface are at 300 K, without spin–orbit coupling. The plasma frequency is Drude's, unscreened. All electrons are taken to have one mean free path λ, which isn't calculated. Correlations that make electrons heavier are left out."], "values": {"plasma_frequency_eV": 4.69, "rms_fermi_velocity_1e5_m_per_s": 5.76, "resistivity_times_mean_free_path_1e-16_ohm_m2": 13.8, "lowest_plasma_frequency_eV": 3.66, "highest_plasma_frequency_eV": 5.13, "resistivity_times_mean_free_path_along_best_axis_1e-16_ohm_m2": 11.6, "resistivity_times_mean_free_path_along_worst_axis_1e-16_ohm_m2": 22.0}, "structure": {"cell": {"a": 3.505, "c": 17.806}, "sites": [["Y", "1a", 0, 0, 0], ["Y", "2g", 0, 0, 0.1969], ["Y", "2g", 0, 0, 0.3921], ["Pd", "2h", 0.5, 0.5, 0.0985], ["Pd", "2h", 0.5, 0.5, 0.2964], ["Al", "1d", 0.5, 0.5, 0.5]], "relaxed_in": "r²SCAN", "starting_structure": "a calculated one from the Alexandria database"}, "ground_state": {"method": "r²SCAN", "program": "dft", "energy_above_hull_meV_per_atom": 36, "magnetic_order": "none"}, "notes_on_the_results": {"notes": ["The plasma frequency is 5.13 eV in the ab plane and 3.66 along c, with a root mean square of 4.69. On their own k-mesh, these sums have 0.56 states per eV and atom at the Fermi level.", "The resistivity times λ is 11.6 × 10⁻¹⁶ Ω m² in the ab plane and 22.0 along c, with a harmonic mean of 13.8."]}, "run_times": {"this_property": ["r²SCAN single point with band energies (10 atoms, 256 k-points, bands at 56 k-points): 24 s on 4 vCPUs (AMD EPYC).", "r²SCAN single point with band energies, 4 runs (10 atoms, 256 k-points): from 10 s (bands at 112 k-points) to 15 s (bands at 320 k-points) on 16 vCPUs (AMD EPYC), summing to 49 s.", "BoltzTraP2, band interpolation and Boltzmann transport, 3 runs (10 atoms, 8 bands): from 7 s (56 irreducible k-points) to 7 s (264 irreducible k-points) on 4 vCPUs (AMD EPYC), summing to 21 s.", "Together these used 16 vCPU-minutes."]}}